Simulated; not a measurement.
{"formula": "TlHgScBr6", "space_group": "P312", "property": "relaxed structure and formation energy", "method": {"name": "r²SCAN+rVV10", "program": "our DFT code"}, "notes": ["A learned potential took the relaxation's first steps, and DFT finished it. No distortion of lower symmetry was looked for, except any that an order of spins or orbitals brings, so the crystal may be unstable against one.", "The values with spin–orbit coupling rest on a further run, with no atom moved. All the others leave it out. In our tests on six compounds, our DFT code and VASP differed by 0.01 eV per atom on average in the coupling's effect on the formation energy.", "The hull is built from a list of measured and predicted phases of these elements, in the same method. Most of those were relaxed by a learned potential and then loosely by DFT, which in a few left the potential's cell as it was.", "In our tests the cohesive energies of 22 transition metals missed by 0.4 eV per atom on average, and a compound carries its elements' errors in proportion.", "Without spin–orbit coupling, which lowers free atoms of Tl, Pb, Bi and Po, the cohesive energy is too high.", "Our list of phases has no other structure of this formula, so none was compared.", "The gap of a halide in r²SCAN+rVV10 is typically 25 to 35% too narrow, by our tests."], "structure": {"cell": {"a": 7.092, "c": 6.895}, "sites": [["Tl", "1a", 0, 0, 0], ["Hg", "1d", "1/3", "2/3", 0.5], ["Sc", "1f", "2/3", "1/3", 0.5], ["Br", "6l", 0.3826, 0.0165, 0.2713]], "relaxed_in": "r²SCAN+rVV10", "before_relaxation": {"source": "a calculated one from the Alexandria database", "space_group": "P312", "cell": {"a": 7.206, "c": 7.221}, "sites": [["Tl", "1a", 0, 0, 0], ["Hg", "1d", "1/3", "2/3", 0.5], ["Sc", "1f", "2/3", "1/3", 0.5], ["Br", "6l", 0.3825, 0.0192, 0.2811]]}}, "values": {"formation_energy_eV_per_atom": -1.221, "energy_above_hull_meV_per_atom": 50, "cohesive_energy_eV_per_atom": 3.02, "band_gap_eV": 2.03, "gap_is_direct": false, "least_direct_gap_eV": 2.2, "density_g_per_cm3": 5.14, "volume_Å3_per_atom": 33.37, "magnetic_order": "none", "formation_energy_with_spin_orbit_eV_per_atom": -1.196, "band_gap_with_spin_orbit_eV": 1.95, "least_direct_gap_with_spin_orbit_eV": 2.15, "dimensions_of_bonding": 3, "is_polar": false, "nearest_neighbours_Å": {"Sc–Br": 2.66, "Hg–Br": 2.81, "Tl–Br": 3.25}, "neighbours": {"Tl": "6 Br at 3.25 Å [TlBr₆ octahedron]", "Hg": "6 Br at 2.81 Å [HgBr₆ octahedron, angles 80 to 98°]", "Sc": "6 Br at 2.66 Å [ScBr₆ octahedron, angles 86 to 98°]", "Br": "1 Sc at 2.66 Å, 1 Hg at 2.81 Å (Sc–Br–Hg 97°) and 1 Tl at 3.25 Å"}, "lowest_mixture_of_other_formulas": [{"formula": "TlHgBr3", "space_group": "Pnma", "share_of_atoms": 0.556, "formation_energy_eV_per_atom": -0.725, "structure_is_by_analogy": true}, {"formula": "ScBr3", "space_group": "R-3", "share_of_atoms": 0.444, "formation_energy_eV_per_atom": -1.954, "structure_is_by_analogy": true}], "energy_above_that_mixture_meV_per_atom": 50}, "notes_on_the_results": {"notes": ["Through its 6 Br, Tl shares corners with 6 Hg and 6 Sc. Through its 6 Br, Hg shares edges with 3 Sc, and corners with 6 Tl. Through its 6 Br, Sc shares edges with 3 Hg, and corners with 6 Tl.", "The formation energy is relative to hcp Tl, solid Hg, hcp Sc (ferromagnetic in r²SCAN+rVV10, unlike the real metal; the moments lower that metal by about 40 meV per Sc atom) and solid Br₂.", "No moments survive from a start with parallel spins.", "The band gap is indirect, from a point near k = (0.33, 0.33, 0.11) to A. The least direct gap lies at A. Here k is in the reciprocal axes of the conventional cell."], "on_the_method": {"known_error": "On compounds with a large volume per atom in our tests, it missed measured formation enthalpies by 0.06 eV per atom and volumes by 1.7% on average. Its competing phases and elements may have used any of our builds. Put on one zero, their energies agreed within 0.13 meV per atom in nine of ten, but about one magnetic run in fifty ended in another state."}}, "run_times": {"relaxation_and_ground_state": ["The learned potential PET-MAD, first guess at the structure, which DFT may not use (9 atoms): 13 s on 4 vCPUs (Intel Xeon).", "Our DFT code, r²SCAN+rVV10 single point, 2 runs (9 atoms): 10 s (3×3×3 k-mesh) and 17 s (4×4×4 k-mesh, spin-polarised) on 4 vCPUs (Intel Xeon).", "Our DFT code, r²SCAN+rVV10 relaxation, 2 runs (9 atoms, 4×4×4 k-mesh): 11 s (2 steps) and 32 s (7 steps) on 4 vCPUs (Intel Xeon).", "Our DFT code, r²SCAN+rVV10 relaxation (9 atoms, 150 k-points, 2 steps): 9 s on 16 vCPUs (Intel Xeon).", "Our DFT code, r²SCAN+rVV10 single point with band energies, 2 runs (9 atoms, 4×4×4 k-mesh): 16 s (bands at 9 k-points) and 24 s (bands at 35 k-points) on 4 vCPUs (Intel Xeon).", "Our DFT code, r²SCAN+rVV10+SOC single point with band energies (9 atoms, 3×3×3 k-mesh, bands at 11 k-points): 5 s on 16 vCPUs (AMD EPYC).", "Together these used 12 vCPU-minutes."]}}